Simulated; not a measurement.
{"formula": "TlC3H2Se", "space_group": "P-1", "property": "Seebeck coefficient against doping and temperature", "of": {"carriers": "electrons"}, "method": {"name": "Boltzmann equation at a constant relaxation time, on HSE06's bands with spin–orbit coupling, as our own script fitted them to its levels and r²SCAN's", "program": "The DFT code and BoltzTraP2 26.3.1", "known_error": "In our only tests with gaps over 1 eV in r²SCAN, on three oxides and TiCoSb, whose gaps reach 2.2 eV, it fell short of all 14 measured coefficients, typically by a third. Our checks add no k-points between the lines that a note describes, so a value can occasionally be off by several times what they show, above all where many bands cross near an edge, as in a supercell."}, "notes": ["Each mass is that of one parabolic band with as many electrons and the same conductivity or Seebeck coefficient.", "The values without an axis are for grains of all orientations side by side. In so low a symmetry the axes are the conductivity's principal ones, which are found anew at each doping and temperature.", "While one sign of carrier conducts, the coefficient depends on how the relaxation time changes with energy, and not on its length. The second set of values has scattering in proportion to the density of states, which in doped crystals missed measurements by more, nearly always falling short, and sometimes had the wrong sign.", "Doping only moves the Fermi level in the static crystal's bands, which is crude at 10²¹ per cm³. Phonon drag and polarons are left out, and whether the crystal can be so doped or so heated isn't calculated.", "The remaining notes are on the crystal's structure and ground state.", "The gap in r²SCAN is typically 20 to 30% too narrow, by our tests.", "With spin–orbit coupling a gap in r²SCAN is usually too narrow, so it needn't be nearer the real one than the gap without."], "values": {"net_doping_per_cm3": [1e+18, 1e+19, 1e+20, 1e+21], "seebeck_coefficient_microvolt_per_K": {"300 K": [-443, -254, -117, -57], "600 K": [-589, -394, -222, -97], "900 K": [-672, -475, -287, -124]}, "seebeck_coefficient_with_scattering_by_density_of_states_microvolt_per_K": {"300 K": [-372, -182, -36, -29], "600 K": [-477, -282, -107, -48], "900 K": [-555, -358, -174, -68]}, "seebeck_coefficient_by_axis_microvolt_per_K": {"best conducting": {"300 K": [-453, -263, -129, -61], "600 K": [-608, -413, -239, -101], "900 K": [-686, -488, -298, -124]}, "second": {"300 K": [-434, -242, -92, -18], "600 K": [-545, -349, -170, -82], "900 K": [-627, -430, -244, -142]}, "third": {"300 K": [-416, -224, -78, -44], "600 K": [-539, -344, -175, -69], "900 K": [-628, -432, -247, -100]}}, "conductivity_over_relaxation_time_1e18_per_ohm_m_s": {"300 K": [0.048, 0.47, 4.0, 28], "600 K": [0.038, 0.38, 3.5, 27], "900 K": [0.032, 0.32, 3.1, 25]}, "conductivity_over_relaxation_time_by_axis_1e18_per_ohm_m_s": {"best conducting": {"300 K": [0.091, 0.9, 8.4, 74], "600 K": [0.082, 0.81, 7.9, 70], "900 K": [0.074, 0.74, 7.2, 64]}, "second": {"300 K": [0.034, 0.33, 2.5, 6.8], "600 K": [0.022, 0.22, 1.8, 7.2], "900 K": [0.015, 0.15, 1.3, 7.8]}, "third": {"300 K": [0.019, 0.18, 1.2, 4.8], "600 K": [0.011, 0.11, 0.85, 4.3], "900 K": [0.0074, 0.073, 0.65, 3.9]}}, "undoped_seebeck_coefficient_microvolt_per_K": {"900 K": -112}, "undoped_seebeck_coefficient_with_scattering_by_density_of_states_microvolt_per_K": {"900 K": -576}, "undoped_seebeck_coefficient_by_axis_microvolt_per_K": {"best conducting": {"900 K": -768}, "second": {"900 K": 601}, "third": {"900 K": -35}}, "undoped_conductivity_over_relaxation_time_1e18_per_ohm_m_s": {"900 K": 0.00012}, "undoped_conductivity_over_relaxation_time_by_axis_1e18_per_ohm_m_s": {"best conducting": {"900 K": 0.00017}, "second": {"900 K": 0.00015}, "third": {"900 K": 3.1e-05}}, "undoped_carriers_of_each_sign_per_cm3": {"900 K": 2000000000000000.0}, "fermi_level_above_the_conduction_band_bottom_eV": {"300 K": [-0.06, 0.0, 0.1, 0.27], "600 K": [-0.2, -0.08, 0.05, 0.25], "900 K": [-0.38, -0.2, -0.01, 0.23]}, "conductivity_mass_in_electron_masses": {"300 K": [0.59, 0.6, 0.7, 0.99], "600 K": [0.73, 0.74, 0.8, 1.0], "900 K": [0.88, 0.89, 0.92, 1.1]}, "seebeck_mass_in_electron_masses": {"300 K": [0.68, 0.7, 0.94, 1.9], "600 K": [1.1, 1.1, 1.3, 1.7], "900 K": [1.3, 1.3, 1.4, 1.6]}, "highest_power_factor_over_relaxation_time_1e10_W_per_m_K2_s": {"300 K": 10, "600 K": 27, "900 K": 41}, "doping_at_that_power_factor_per_cm3": {"300 K": 6e+20, "600 K": 6e+20, "900 K": 7e+20}, "seebeck_coefficient_at_that_power_factor_microvolt_per_K": {"300 K": -75, "600 K": -122, "900 K": -153}, "with_a_coefficient_of_at_least_100_microvolt_per_K": {"highest_power_factor_over_relaxation_time_1e10_W_per_m_K2_s": {"300 K": 6.9}, "doping_at_that_power_factor_per_cm3": {"300 K": 2e+20}, "seebeck_coefficient_at_that_power_factor_microvolt_per_K": {"300 K": -101}}, "gap_of_these_bands_eV": 1.82}, "structure": {"cell": {"a": 6.749, "b": 7.004, "c": 9.885, "alpha": 71.04, "beta": 86.13, "gamma": 88.98}, "sites": [["Tl", "2i", 0.0511, 0.1006, 0.1414], ["Tl", "2i", 0.4837, 0.4019, 0.852], ["C", "2i", 0.0201, 0.519, 0.3531], ["C", "2i", 0.1164, 0.3635, 0.5962], ["C", "2i", 0.1361, 0.3817, 0.4516], ["C", "2i", 0.3615, 0.8668, 0.5905], ["C", "2i", 0.3793, 0.8878, 0.4453], ["C", "2i", 0.4819, 0.9782, 0.6476], ["H", "2i", 0.2088, 0.2561, 0.67], ["H", "2i", 0.2518, 0.7623, 0.6594], ["H", "2i", 0.2423, 0.287, 0.4163], ["H", "2i", 0.2845, 0.7975, 0.4054], ["Se", "2i", 0.0479, 0.5431, 0.1538], ["Se", "2i", 0.4515, 0.9539, 0.8468]], "relaxed_in": "r²SCAN", "starting_structure": "a measured one from the Crystallography Open Database"}, "ground_state": {"method": "r²SCAN", "program": "dft", "energy_above_hull_meV_per_atom": 188, "magnetic_order": "none"}, "notes_on_the_results": {"notes": ["The bands are r²SCAN's, corrected by a fit to HSE06's own levels at 37 k-points. Near the edges the fit misses a point that is left out of it by about 3 meV, on average.", "The bands have a gap of 1.82 eV, against a gap of 1.45 eV in r²SCAN with spin–orbit coupling.", "Within 0.3 eV of their bottom, the conduction bands have minima at the zone-boundary point k = (0.5, −0.5, 0) (one valley) and at the zone-boundary point k = (0.5, −0.5, 0) (one valley, 0.19 eV higher). Here k is in the reciprocal axes of the conventional cell. Valleys with a barrier of under 15 meV between them count as one. Where two bands cross, the interpolation can make the crossing look like a valley.", "The sums count the calculated bands' states within 1.2 eV of the band edges, with BoltzTraP2's limit on the Fermi function's argument (fd._FD_XMAX) set to 60. For the second set, our script finds the mean squared velocity at each energy in bins of 0.005 meV, on up to eight randomly shifted k-meshes.", "BoltzTraP2 interpolated the bands from 1,096 k-points that symmetry leaves distinct, and misses further points near the edges by about 1 meV. The crystal's lattice planes lie up to 9.3 Å apart, so each k-point near a band edge was put on a line of 12 across the zone, at right angles to those planes. As a check, the sums were repeated with lines of half as many, and with a Fourier series that is smoother from one line to the next, each time with other random shifts. That changes the given tables of Seebeck coefficients and conductivities by 2% or less, with a coefficient's size taken as at least 86 μV/K and at most 500.", "The undoped values hang on the gap, and the coefficient above all on the assumption that electrons and holes have the same relaxation time. At 900 K they hold only for a perfect crystal, since a real one's defects can outnumber so few carriers. At 300 and 600 K so few carriers cross the gap that they aren't given.", "The highest power factor is sought among the dopings of 10¹⁷ to 10²¹ per cm³ that give the coefficient the carriers' own sign, and leave the Fermi level within 0.5 eV of the gap. At 300 K its coefficient is under 100 μV/K in size, so the carriers' own conduction of heat would leave a poor thermoelectric."]}, "run_times": {"this_property": ["r²SCAN+SOC single point with band energies, 11 runs (28 atoms, 24 k-points): from 21 s (bands at 19 k-points) to 2.6 min (bands at 65 k-points) on 16 vCPUs, summing to 14 min.", "Gaussian-process model of a hybrid's correction to the bands, 3 runs: 3 to 4 s each on 4 vCPUs (AMD EPYC), summing to 10 s.", "HSE06+SOC single point with band energies, 4 runs (28 atoms, 12 k-points, light settings): from 1.8 min to 2.0 min (both of those: bands at 9 k-points) on 32 vCPUs (Intel Xeon), summing to 7.4 min.", "r²SCAN+SOC single point with band energies, 7 runs (28 atoms, 24 k-points): from 81 s to 6.3 min (both of those: bands at 86 k-points) on 16 vCPUs (Intel Xeon), summing to 25 min.", "BoltzTraP2, band interpolation and Boltzmann transport, 3 runs (28 atoms, 11 bands): from 12 s to 19 s (both of those: 1,096 irreducible k-points) on 4 vCPUs (AMD EPYC), summing to 44 s.", "BoltzTraP2, band interpolation and search for valleys (28 atoms, 11 bands, 501 irreducible k-points): 5 s on 4 vCPUs (AMD EPYC).", "Together these used 14 vCPU-hours."]}}